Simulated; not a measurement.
{"material": "YSi on ZnSe(001)", "family": "semiconductors under one contact", "design": {"semiconductor": "ZnSe", "face": "(001)", "contact": "YSi"}, "name": "YSi on ZnSe(001)", "semiconductor": "ZnSe", "semiconductor_face": "(001)", "contact": "YSi", "contact_structure": "CrB type", "contact_space_group": "Cmcm", "spin": "none, so any magnetic order is left out", "terminating_element": null, "segregated_element": null, "method": "Periodic cells of alternating semiconductor and contact, each with two interfaces and its own orientation of the contact, which takes the strain. The learned potential PET-MAD chose each cell's endings and arrangement. Our DFT code then relaxed all but the semiconductor's middle in r²SCAN (PAW, 480 eV). A barrier joins r²SCAN's Fermi level to the bulk's HSE06 band edges through the electrostatic potential in that middle, with spin–orbit coupling in the valence edge. It and the interface energy are means of the cell's two interfaces. The interface energy is against the bulk semiconductor and the strained contact, whose strain energy is the learned potential's, at the chemical potentials given, and against the pure element for any added atoms. A relaxation has settled once its forces are under 0.12 eV/Å and the next step promises under 0.03 eV, or once they are under 0.35 eV/Å and two steps have gained under 0.03 eV.", "check_against_measurements": {"summary": "The calculated electron barriers were compared with 84 published values, for cleanly laid metals and a few silicides on 16 semiconductors, and their difference between two semiconductors under one contact was 0.42 eV off (root mean square), or 0.38 eV without two partly finished cases. Diamond, SiC, GaN and ZnO were then set aside, as their barriers had been 0.6 to 1.2 eV off in separate checks of changing the contact, and on the other eleven it was 0.30 eV off, against 0.58 eV for predicting none, with barriers that were 0.16 eV too low on average, and nearly 0.4 eV on ZnS, ZnTe and CdTe. The difference between two contacts on one III–V crystal was worse than predicting none, and so was that between two nitrides or other such compounds on Si or Ge. On Ge, counting a later comparison, six of the seven contacts that were calculated under 0.35 eV measure 0.49 to 0.60. The ordered alloys, InAs, GaSb, AlSb, AlP, BP, BAs, BeTe, CdSe, the polar faces of CdS, compound contacts on any of these but Si and Ge, hole barriers, interface energies and the effect of changing the face are unchecked.", "properties": {"electron barrier": {"bar": "missed, with an error in a change of 0.42 eV, against a bar of 0.40 and 1.50 for predicting no change, once two partly finished cases are counted", "least_change_taken_as_resolved": "0.45 eV"}}, "failed": {"a barrier's change between two contacts on one III–V crystal": "an error in a change of 0.22 eV, against a bar of 0.40 and 0.17 for predicting no change", "a barrier's change between two nitrides or other such compounds on Si or Ge": "an error in a change of 0.36 eV, against a bar of 0.40 and 0.26 for predicting no change"}}, "notes": ["every interface is clean and at 0 K; the search lets the outer 3 to 4 Å of each crystal mix, which for a reactive metal can take up most or all of the contact, as that may be only 11 Å thick", "the search is short and can miss the lowest arrangement, and the barriers have no image lowering or band bending", "VASP supplied the band edges' small steps from the k-mesh to the true extrema, and the spin–orbit shift", "the k-mesh is shifted to leave out the zone's centre, so states at a band's very edge aren't sampled; a negative barrier means that the Fermi level lies in the band, and its size is rough"], "caution": "Some of these results are doubtful; see the notes after them.", "electron_barrier_eV": 0.8, "hole_barrier_eV": 1.49, "hse06_band_gap_eV": 2.29, "interface_energy_J_per_m2": -1.14, "values_are": "means over the cells", "cells_without_a_result": 0, "barrier_standard_error_eV": 0.16, "barrier_standard_error_is": "from the difference between a cell's two interfaces", "chemical_potentials_against_the_elements_eV": {"Zn": -0.85, "Se": -0.85, "Y": -0.92, "Si": -0.92}, "cells": [{"contact_face": "(010)", "contact_strains_percent": [4.4, -6.5], "area_angstrom2": 64.2, "formula": "Se38Si16Y24Zn32", "electron_barrier_eV": 0.97, "hole_barrier_eV": 1.32, "interface_energy_J_per_m2": -1.32, "rough_electron_barriers_at_the_semiconductors_upper_and_lower_faces_from_the_field_in_its_middle_eV": [0.73, 1.22], "k_mesh": [4, 4, 1], "largest_force_eV_per_angstrom": 0.036, "relaxation_settled": true, "thickest_mixed_layer_angstrom": 1.2, "contact_atoms": 40, "contact_atoms_over_3.6_angstrom_from_the_semiconductors": 24, "structure_from_the_learned_potential": {"lattice_angstrom": [[8.015, 0.0, 0.0], [0.0, 8.015, 0.0], [-2.242, -1.33, 40.044]], "species": ["Si", "Si", "Si", "Si", "Y", "Y", "Y", "Y", "Y", "Y", "Se", "Se", "Se", "Se", "Y", "Y", "Se", "Se", "Zn", "Zn", "Zn", "Zn", "Se", "Se", "Se", "Se", "Zn", "Zn", "Zn", "Zn", "Se", "Se", "Se", "Se", "Zn", "Zn", "Zn", "Zn", "Se", "Se", "Se", "Se", "Zn", "Zn", "Zn", "Zn", "Se", "Se", "Se", "Se", "Zn", "Zn", "Zn", "Zn", "Se", "Se", "Se", "Se", "Zn", "Zn", "Zn", "Zn", "Se", "Se", "Se", "Se", "Zn", "Zn", "Zn", "Zn", "Se", "Se", "Se", "Se", "Zn", "Zn", "Zn", "Zn", "Se", "Se", "Se", "Se", "Y", "Y", "Y", "Y", "Y", "Y", "Y", "Y", "Si", "Si", "Si", "Si", "Si", "Si", "Si", "Si", "Y", "Y", "Y", "Y", "Y", "Y", "Y", "Y", "Si", "Si", "Si", "Si"], "cartesian_positions_angstrom": [[7.662, 1.338, -17.42], [3.655, 5.345, -17.42], [7.633, 5.345, -17.11], [3.625, 1.338, -17.111], [1.648, 3.35, -16.568], [5.655, 7.358, -16.568], [1.637, 7.335, -16.562], [5.645, 3.327, -16.563], [3.62, 1.324, -13.998], [7.628, 5.331, -13.999], [1.511, 3.261, -13.741], [5.516, 7.266, -13.741], [1.758, 7.233, -13.712], [5.767, 3.223, -13.713], [3.664, 4.639, -12.322], [7.667, 0.63, -12.32], [3.644, 2.071, -11.26], [7.651, 6.077, -11.26], [5.508, 6.025, -9.944], [1.501, 2.017, -9.941], [2.945, 6.071, -9.696], [6.952, 2.064, -9.695], [5.984, 0.034, -8.525], [2.017, -0.001, -8.502], [6.026, 4.01, -8.504], [1.975, 4.045, -8.523], [3.992, 3.942, -7.111], [7.998, 7.949, -7.109], [8.017, 4.068, -7.065], [4.011, 0.06, -7.066], [4.01, 5.999, -5.704], [4.004, 2.014, -5.632], [-0.003, 6.021, -5.632], [0.004, 1.992, -5.702], [6.011, 2.004, -4.25], [6.011, 6.011, -4.25], [2.004, 2.004, -4.25], [2.004, 6.011, -4.25], [6.011, 4.007, -2.834], [6.011, 8.014, -2.834], [2.004, 4.007, -2.834], [2.004, 8.014, -2.834], [0.0, 8.014, -1.417], [0.0, 4.007, -1.417], [4.007, 8.014, -1.417], [4.007, 4.007, -1.417], [0.0, 2.004, 0.0], [0.0, 6.011, 0.0], [4.007, 2.004, 0.0], [4.007, 6.011, 0.0], [2.004, 6.011, 1.417], [2.004, 2.004, 1.417], [6.011, 6.011, 1.417], [6.011, 2.004, 1.417], [2.004, 8.014, 2.834], [2.004, 4.007, 2.834], [6.011, 8.014, 2.834], [6.011, 4.007, 2.834], [4.007, 4.007, 4.25], [4.007, 8.014, 4.25], [0.0, 4.007, 4.25], [0.0, 0.0, 4.25], [3.988, 6.011, 5.674], [4.016, 2.004, 5.673], [-0.019, 6.011, 5.674], [0.009, 2.004, 5.673], [1.982, 6.012, 7.075], [5.989, 6.011, 7.075], [2.014, 2.007, 7.087], [6.021, 2.007, 7.087], [2.009, 7.997, 8.53], [6.016, 7.997, 8.53], [6.01, 4.028, 8.533], [2.002, 4.029, 8.533], [0.014, 0.808, 9.755], [4.022, 0.808, 9.756], [0.007, 3.214, 9.767], [4.014, 3.215, 9.766], [5.442, 7.976, 12.278], [1.434, 7.976, 12.277], [5.441, 4.058, 12.277], [1.434, 4.058, 12.278], [7.454, 2.009, 12.696], [3.446, 2.009, 12.696], [7.437, 6.017, 12.864], [3.43, 6.017, 12.864], [5.431, 8.023, 15.161], [1.423, 8.023, 15.16], [1.424, 4.007, 15.16], [5.431, 4.006, 15.159], [7.438, 2.008, 15.776], [3.43, 2.008, 15.776], [7.435, 6.016, 15.789], [3.428, 6.016, 15.788], [1.428, 6.016, 17.404], [1.429, 2.006, 17.4], [5.435, 6.013, 17.403], [5.436, 2.009, 17.401], [7.445, 4.011, 18.146], [7.437, 8.018, 18.148], [3.43, 4.011, 18.147], [3.438, 8.018, 18.146], [1.424, 6.051, 20.45], [1.425, 1.971, 20.446], [5.432, 5.978, 20.449], [5.432, 2.044, 20.448], [7.464, 4.013, 21.182], [7.411, 8.019, 21.204], [3.404, 4.012, 21.203], [3.457, 8.021, 21.182]]}, "structure_relaxed_in_r2scan": {"lattice_angstrom": [[8.015, 0.0, 0.0], [0.0, 8.015, 0.0], [-2.265, -1.246, 39.96]], "species": ["Si", "Si", "Si", "Si", "Y", "Y", "Y", "Y", "Y", "Y", "Se", "Se", "Se", "Se", "Y", "Y", "Se", "Se", "Zn", "Zn", "Zn", "Zn", "Se", "Se", "Se", "Se", "Zn", "Zn", "Zn", "Zn", "Se", "Se", "Se", "Se", "Zn", "Zn", "Zn", "Zn", "Se", "Se", "Se", "Se", "Zn", "Zn", "Zn", "Zn", "Se", "Se", "Se", "Se", "Zn", "Zn", "Zn", "Zn", "Se", "Se", "Se", "Se", "Zn", "Zn", "Zn", "Zn", "Se", "Se", "Se", "Se", "Zn", "Zn", "Zn", "Zn", "Se", "Se", "Se", "Se", "Zn", "Zn", "Zn", "Zn", "Se", "Se", "Se", "Se", "Y", "Y", "Y", "Y", "Y", "Y", "Y", "Y", "Si", "Si", "Si", "Si", "Si", "Si", "Si", "Si", "Y", "Y", "Y", "Y", "Y", "Y", "Y", "Y", "Si", "Si", "Si", "Si"], "cartesian_positions_angstrom": [[7.669, 1.242, -17.349], [3.661, 5.246, -17.348], [7.663, 5.264, -16.946], [3.655, 1.258, -16.947], [1.651, 3.252, -16.539], [5.658, 7.259, -16.539], [1.66, 7.253, -16.534], [5.668, 3.246, -16.534], [3.658, 1.245, -13.914], [7.665, 5.252, -13.915], [1.514, 3.149, -13.703], [5.52, 7.156, -13.701], [1.822, 7.131, -13.667], [5.829, 3.124, -13.668], [3.705, 4.731, -12.468], [7.712, 0.721, -12.466], [3.69, 2.201, -11.227], [7.696, 6.207, -11.226], [5.596, 6.05, -9.92], [1.589, 2.043, -9.92], [2.982, 6.052, -9.716], [6.989, 2.045, -9.716], [5.969, 0.063, -8.51], [2.017, -0.012, -8.526], [6.024, 3.996, -8.526], [1.961, 4.071, -8.51], [3.991, 3.948, -7.122], [7.998, 7.955, -7.122], [7.997, 4.079, -7.062], [3.99, 0.071, -7.062], [4.008, 6.006, -5.698], [4.003, 2.025, -5.629], [-0.004, 6.032, -5.629], [0.001, 1.999, -5.698], [6.011, 2.004, -4.25], [6.011, 6.011, -4.25], [2.004, 2.004, -4.25], [2.004, 6.011, -4.25], [6.011, 4.007, -2.834], [6.011, 8.014, -2.834], [2.004, 4.007, -2.834], [2.004, 8.014, -2.834], [0.0, 8.014, -1.417], [0.0, 4.007, -1.417], [4.007, 8.014, -1.417], [4.007, 4.007, -1.417], [0.0, 2.004, 0.0], [0.0, 6.011, 0.0], [4.007, 2.004, 0.0], [4.007, 6.011, 0.0], [2.004, 6.011, 1.417], [2.004, 2.004, 1.417], [6.011, 6.011, 1.417], [6.011, 2.004, 1.417], [2.004, 8.014, 2.834], [2.004, 4.007, 2.834], [6.011, 8.014, 2.834], [6.011, 4.007, 2.834], [4.007, 4.007, 4.25], [4.007, 8.014, 4.25], [0.0, 4.007, 4.25], [0.0, 0.0, 4.25], [3.996, 6.011, 5.677], [4.037, 2.004, 5.67], [-0.011, 6.011, 5.677], [0.03, 2.004, 5.67], [1.988, 6.011, 7.088], [5.995, 6.011, 7.088], [2.038, 2.004, 7.083], [6.045, 2.004, 7.083], [2.026, 8.0, 8.535], [6.034, 8.0, 8.536], [6.033, 4.022, 8.535], [2.026, 4.022, 8.535], [0.032, 0.798, 9.776], [4.039, 0.799, 9.775], [0.032, 3.209, 9.776], [4.039, 3.21, 9.776], [5.412, 7.978, 12.243], [1.403, 7.978, 12.242], [5.41, 4.045, 12.242], [1.404, 4.044, 12.243], [7.431, 2.004, 12.711], [3.424, 2.004, 12.711], [7.407, 6.011, 12.876], [3.399, 6.012, 12.876], [5.388, 8.017, 15.156], [1.384, 8.017, 15.151], [1.381, 4.006, 15.155], [5.391, 4.006, 15.151], [7.397, 2.004, 15.707], [3.39, 2.004, 15.706], [7.395, 6.011, 15.752], [3.388, 6.011, 15.752], [1.391, 6.005, 17.447], [1.39, 2.01, 17.442], [5.399, 6.018, 17.447], [5.397, 1.998, 17.444], [7.386, 4.003, 18.112], [7.421, 8.02, 18.11], [3.414, 4.003, 18.11], [3.378, 8.02, 18.112], [1.398, 6.046, 20.438], [1.396, 1.97, 20.428], [5.403, 5.977, 20.436], [5.404, 2.038, 20.431], [7.454, 4.011, 21.113], [7.364, 8.012, 21.118], [3.357, 4.007, 21.118], [3.446, 8.015, 21.113]]}}, {"contact_face": "(110)", "contact_strains_percent": [-0.6, -1.6], "area_angstrom2": 64.2, "formula": "Se38Si18Y25Zn32", "electron_barrier_eV": 0.73, "hole_barrier_eV": 1.56, "interface_energy_J_per_m2": -0.94, "rough_electron_barriers_at_the_semiconductors_upper_and_lower_faces_from_the_field_in_its_middle_eV": [1.08, 0.39], "k_mesh": [6, 2, 1], "largest_force_eV_per_angstrom": 0.05, "relaxation_settled": true, "thickest_mixed_layer_angstrom": 4.3, "contact_atoms": 43, "contact_atoms_over_3.6_angstrom_from_the_semiconductors": 26, "structure_from_the_learned_potential": {"lattice_angstrom": [[4.007, 4.007, 0.0], [-8.015, 8.015, 0.0], [-1.485, -1.014, 40.213]], "species": ["Si", "Si", "Si", "Si", "Si", "Si", "Y", "Y", "Y", "Zn", "Y", "Y", "Se", "Se", "Se", "Se", "Se", "Zn", "Zn", "Y", "Zn", "Se", "Se", "Se", "Se", "Zn", "Zn", "Zn", "Zn", "Se", "Se", "Se", "Se", "Zn", "Zn", "Zn", "Zn", "Se", "Se", "Se", "Se", "Zn", "Zn", "Zn", "Zn", "Se", "Se", "Se", "Se", "Zn", "Zn", "Zn", "Zn", "Se", "Se", "Se", "Se", "Zn", "Zn", "Zn", "Zn", "Se", "Se", "Se", "Se", "Zn", "Zn", "Zn", "Zn", "Se", "Se", "Se", "Se", "Zn", "Zn", "Zn", "Zn", "Y", "Se", "Se", "Se", "Se", "Se", "Y", "Y", "Y", "Y", "Y", "Y", "Si", "Si", "Si", "Si", "Si", "Si", "Y", "Y", "Y", "Y", "Y", "Y", "Si", "Si", "Si", "Si", "Si", "Si", "Y", "Y", "Y", "Y", "Y", "Y"], "cartesian_positions_angstrom": [[1.273, 2.958, -16.223], [-4.055, 8.346, -16.172], [-1.403, 5.652, -16.125], [-6.379, 8.553, -15.625], [-1.137, 3.323, -15.515], [-3.776, 5.99, -15.426], [-1.756, 8.086, -14.519], [-4.418, 10.709, -14.495], [1.04, 5.153, -14.274], [0.117, 1.727, -14.035], [-2.492, 4.55, -13.149], [-5.06, 7.615, -13.117], [-0.654, 6.559, -12.572], [-2.89, 9.601, -12.364], [1.77, 2.385, -12.324], [-1.569, 2.162, -11.811], [-3.683, 6.084, -11.095], [-5.806, 5.855, -9.981], [0.809, 6.073, -9.958], [0.322, 2.174, -9.817], [-1.581, 6.04, -9.725], [-6.14, 8.011, -8.733], [2.027, 4.062, -8.598], [-1.887, 3.886, -8.48], [-2.024, 8.066, -8.415], [-4.132, 8.043, -7.165], [-4.004, 11.924, -7.094], [-3.962, 4.032, -7.064], [0.086, 4.059, -6.991], [0.019, 1.965, -5.701], [0.005, 6.049, -5.644], [-4.01, 6.056, -5.704], [-4.03, 9.981, -5.677], [-6.011, 6.011, -4.25], [2.004, 2.004, -4.25], [-2.004, 2.004, -4.25], [-2.004, 6.011, -4.25], [-6.011, 8.014, -2.834], [2.004, 4.007, -2.834], [-2.004, 4.007, -2.834], [-2.004, 8.014, -2.834], [0.0, 8.014, -1.417], [-4.007, 8.014, -1.417], [4.007, 4.007, -1.417], [0.0, 4.007, -1.417], [-4.007, 6.011, 0.0], [-4.007, 10.018, 0.0], [0.0, 2.004, 0.0], [0.0, 6.011, 0.0], [-2.004, 2.004, 1.417], [-2.004, 6.011, 1.417], [-2.004, 10.018, 1.417], [2.004, 2.004, 1.417], [-2.004, 4.007, 2.834], [-2.004, 8.014, 2.834], [-6.011, 8.014, 2.834], [2.004, 4.007, 2.834], [4.007, 4.007, 4.25], [0.0, 4.007, 4.25], [0.0, 8.014, 4.25], [-4.007, 8.014, 4.25], [0.006, 2.015, 5.68], [0.015, 6.007, 5.65], [-4.024, 6.012, 5.69], [-4.025, 10.014, 5.655], [-1.976, 6.035, 7.05], [1.992, 5.95, 7.087], [-2.061, 9.956, 7.089], [2.024, 2.088, 7.101], [-1.976, 3.999, 8.454], [-1.903, 7.97, 8.571], [-6.109, 8.029, 8.446], [2.128, 4.046, 8.617], [0.058, 3.301, 9.698], [-4.037, 7.471, 9.702], [0.109, 0.959, 10.013], [-5.783, 6.045, 10.595], [-3.475, 4.189, 10.793], [-1.237, 6.067, 11.508], [-3.842, 9.154, 11.514], [-7.258, 8.329, 12.892], [-1.97, 2.871, 12.937], [-4.554, 5.577, 13.084], [-2.573, 7.592, 13.634], [-5.217, 10.259, 13.686], [0.018, 4.941, 13.737], [-0.543, 1.618, 14.996], [-5.918, 6.991, 15.035], [-3.214, 4.25, 15.116], [-3.819, 9.022, 15.944], [1.524, 3.684, 15.951], [-1.186, 6.357, 15.975], [-6.18, 9.354, 16.67], [-0.825, 3.991, 16.682], [-3.533, 6.674, 16.688], [-1.48, 8.709, 17.806], [-4.143, 11.388, 17.791], [1.196, 6.028, 17.802], [-4.747, 8.112, 18.926], [0.596, 2.766, 18.928], [-2.084, 5.429, 18.926], [-2.688, 10.161, 20.063], [2.644, 4.822, 20.065], [-0.022, 7.487, 20.074], [-2.384, 7.784, 20.671], [-5.065, 10.472, 20.662], [0.269, 5.118, 20.684], [-4.329, 5.842, 21.819], [-7.007, 8.516, 21.781], [-1.685, 3.172, 21.819], [-3.606, 9.238, 22.903], [1.723, 3.905, 22.952], [-0.946, 6.566, 22.98]]}, "structure_relaxed_in_r2scan": {"lattice_angstrom": [[4.007, 4.007, 0.0], [-8.015, 8.015, 0.0], [-1.522, -1.083, 40.259]], "species": ["Si", "Si", "Si", "Si", "Si", "Si", "Y", "Y", "Y", "Zn", "Y", "Y", "Se", "Se", "Se", "Se", "Se", "Zn", "Zn", "Y", "Zn", "Se", "Se", "Se", "Se", "Zn", "Zn", "Zn", "Zn", "Se", "Se", "Se", "Se", "Zn", "Zn", "Zn", "Zn", "Se", "Se", "Se", "Se", "Zn", "Zn", "Zn", "Zn", "Se", "Se", "Se", "Se", "Zn", "Zn", "Zn", "Zn", "Se", "Se", "Se", "Se", "Zn", "Zn", "Zn", "Zn", "Se", "Se", "Se", "Se", "Zn", "Zn", "Zn", "Zn", "Se", "Se", "Se", "Se", "Zn", "Zn", "Zn", "Zn", "Y", "Se", "Se", "Se", "Se", "Se", "Y", "Y", "Y", "Y", "Y", "Y", "Si", "Si", "Si", "Si", "Si", "Si", "Y", "Y", "Y", "Y", "Y", "Y", "Si", "Si", "Si", "Si", "Si", "Si", "Y", "Y", "Y", "Y", "Y", "Y"], "cartesian_positions_angstrom": [[1.304, 3.012, -16.224], [-4.018, 8.445, -16.213], [-1.316, 5.717, -16.186], [-6.35, 8.619, -15.648], [-1.111, 3.376, -15.558], [-3.706, 6.054, -15.498], [-1.695, 8.147, -14.615], [-4.414, 10.764, -14.482], [1.033, 5.247, -14.342], [0.06, 1.757, -14.055], [-2.448, 4.604, -13.134], [-4.986, 7.651, -13.125], [-0.679, 6.664, -12.618], [-2.833, 9.65, -12.398], [1.742, 2.231, -12.306], [-1.627, 2.172, -11.793], [-3.649, 6.12, -11.07], [-5.778, 5.826, -10.0], [0.818, 5.991, -9.873], [0.288, 2.153, -9.794], [-1.529, 5.984, -9.694], [-6.138, 7.999, -8.72], [2.043, 4.0, -8.569], [-1.943, 3.828, -8.428], [-2.044, 8.059, -8.409], [-4.142, 8.039, -7.176], [-3.972, 11.902, -7.082], [-4.006, 4.021, -7.052], [0.069, 4.04, -7.002], [0.021, 1.947, -5.692], [-0.0, 6.023, -5.636], [-4.015, 6.054, -5.692], [-4.03, 9.968, -5.661], [-6.011, 6.011, -4.25], [2.004, 2.004, -4.25], [-2.004, 2.004, -4.25], [-2.004, 6.011, -4.25], [-6.011, 8.014, -2.834], [2.004, 4.007, -2.834], [-2.004, 4.007, -2.834], [-2.004, 8.014, -2.834], [0.0, 8.014, -1.417], [-4.007, 8.014, -1.417], [4.007, 4.007, -1.417], [0.0, 4.007, -1.417], [-4.007, 6.011, 0.0], [-4.007, 10.018, 0.0], [0.0, 2.004, 0.0], [0.0, 6.011, 0.0], [-2.004, 2.004, 1.417], [-2.004, 6.011, 1.417], [-2.004, 10.018, 1.417], [2.004, 2.004, 1.417], [-2.004, 4.007, 2.834], [-2.004, 8.014, 2.834], [-6.011, 8.014, 2.834], [2.004, 4.007, 2.834], [4.007, 4.007, 4.25], [0.0, 4.007, 4.25], [0.0, 8.014, 4.25], [-4.007, 8.014, 4.25], [0.017, 2.017, 5.671], [0.024, 6.005, 5.64], [-4.025, 6.015, 5.68], [-4.03, 10.015, 5.655], [-1.972, 6.039, 7.04], [1.998, 5.948, 7.089], [-2.066, 9.983, 7.104], [2.027, 2.104, 7.135], [-1.987, 4.011, 8.423], [-1.88, 7.979, 8.541], [-6.098, 8.041, 8.477], [2.148, 4.074, 8.637], [0.053, 3.328, 9.621], [-3.974, 7.417, 9.7], [0.176, 1.017, 10.109], [-5.816, 6.075, 10.496], [-3.501, 4.214, 10.767], [-1.235, 6.071, 11.481], [-3.817, 9.147, 11.488], [-7.236, 8.324, 12.85], [-1.978, 2.866, 12.916], [-4.556, 5.572, 13.074], [-2.568, 7.575, 13.588], [-5.203, 10.251, 13.688], [0.016, 4.919, 13.734], [-0.539, 1.602, 14.972], [-5.915, 6.985, 15.03], [-3.217, 4.231, 15.095], [-3.815, 9.007, 15.949], [1.53, 3.681, 15.944], [-1.185, 6.33, 15.976], [-6.182, 9.348, 16.647], [-0.828, 3.961, 16.666], [-3.535, 6.65, 16.67], [-1.474, 8.701, 17.806], [-4.139, 11.381, 17.79], [1.198, 6.013, 17.803], [-4.746, 8.102, 18.912], [0.596, 2.747, 18.921], [-2.08, 5.418, 18.91], [-2.674, 10.166, 20.055], [2.652, 4.817, 20.06], [-0.01, 7.486, 20.056], [-2.385, 7.773, 20.652], [-5.072, 10.452, 20.649], [0.263, 5.095, 20.665], [-4.323, 5.828, 21.808], [-7.019, 8.506, 21.78], [-1.681, 3.153, 21.809], [-3.601, 9.224, 22.891], [1.702, 3.878, 22.944], [-0.943, 6.559, 22.942]]}}, {"contact_face": "(010)", "contact_strains_percent": [4.4, -6.5], "area_angstrom2": 80.3, "formula": "Se47Si20Y30Zn40", "electron_barrier_eV": 0.69, "hole_barrier_eV": 1.6, "interface_energy_J_per_m2": -1.17, "rough_electron_barriers_at_the_semiconductors_upper_and_lower_faces_from_the_field_in_its_middle_eV": [0.46, 0.93], "k_mesh": [4, 4, 1], "largest_force_eV_per_angstrom": 0.096, "relaxation_settled": true, "thickest_mixed_layer_angstrom": 2.9, "contact_atoms": 50, "contact_atoms_over_3.6_angstrom_from_the_semiconductors": 29, "structure_from_the_learned_potential": {"lattice_angstrom": [[4.007, 8.015, 0.0], [-8.015, 4.007, 0.0], [-2.928, -3.72, 39.577]], "species": ["Si", "Si", "Si", "Si", "Si", "Y", "Y", "Y", "Y", "Y", "Y", "Y", "Y", "Y", "Y", "Se", "Se", "Se", "Se", "Se", "Zn", "Zn", "Zn", "Zn", "Zn", "Se", "Se", "Se", "Se", "Se", "Zn", "Zn", "Zn", "Zn", "Zn", "Se", "Se", "Se", "Se", "Se", "Zn", "Zn", "Zn", "Zn", "Zn", "Se", "Se", "Se", "Se", "Se", "Zn", "Zn", "Zn", "Zn", "Zn", "Se", "Se", "Se", "Se", "Se", "Zn", "Zn", "Zn", "Zn", "Zn", "Se", "Se", "Se", "Se", "Se", "Zn", "Zn", "Zn", "Zn", "Zn", "Se", "Se", "Se", "Se", "Se", "Zn", "Zn", "Zn", "Zn", "Zn", "Se", "Se", "Se", "Se", "Se", "Zn", "Zn", "Zn", "Zn", "Zn", "Se", "Y", "Se", "Se", "Se", "Se", "Se", "Y", "Y", "Y", "Y", "Se", "Y", "Y", "Y", "Y", "Y", "Si", "Si", "Si", "Si", "Si", "Si", "Si", "Si", "Si", "Si", "Y", "Y", "Y", "Y", "Y", "Y", "Y", "Y", "Y", "Y", "Si", "Si", "Si", "Si", "Si"], "cartesian_positions_angstrom": [[2.009, 6.016, -15.732], [-6.815, 4.403, -15.724], [-3.596, 6.819, -15.722], [-1.19, 3.615, -15.722], [-0.402, 9.211, -15.734], [-4.001, 4.003, -15.149], [2.401, 8.816, -15.103], [1.613, 3.208, -15.093], [-3.202, 9.612, -15.075], [-0.796, 6.418, -15.072], [-6.79, 4.389, -12.785], [-1.215, 3.628, -12.784], [2.01, 6.015, -12.734], [-3.635, 6.801, -12.66], [-0.361, 9.23, -12.668], [-4.001, 4.008, -12.358], [-1.548, 0.834, -12.206], [1.556, 3.177, -12.197], [-3.184, 9.628, -12.135], [-0.813, 6.408, -12.138], [2.001, 6.013, -9.861], [-5.121, 6.214, -9.839], [-2.892, 1.799, -9.831], [-2.702, 6.092, -9.741], [-1.307, 9.943, -9.762], [-1.986, 3.941, -8.713], [-6.026, 4.073, -8.716], [-2.004, 8.021, -8.39], [2.007, 4.0, -8.408], [2.004, 8.02, -8.404], [-4.006, 4.006, -7.209], [-0.065, 3.971, -7.113], [-7.944, 4.047, -7.111], [0.012, 7.984, -6.985], [-4.02, 8.046, -6.986], [-0.003, 10.062, -5.693], [-4.005, 5.968, -5.694], [-3.996, 10.076, -5.659], [0.0, 2.005, -5.674], [-0.012, 5.955, -5.659], [2.004, 6.011, -4.25], [-2.004, 2.004, -4.25], [-2.004, 6.011, -4.25], [-2.004, 10.018, -4.25], [-6.011, 6.011, -4.25], [2.004, 8.014, -2.834], [-2.004, 4.007, -2.834], [-2.004, 8.014, -2.834], [-6.011, 4.007, -2.834], [-6.011, 8.014, -2.834], [-4.007, 8.014, -1.417], [0.0, 0.0, -1.417], [0.0, 4.007, -1.417], [0.0, 8.014, -1.417], [-4.007, 4.007, -1.417], [-4.007, 10.018, 0.0], [0.0, 2.004, 0.0], [0.0, 6.011, 0.0], [0.0, 10.018, 0.0], [-4.007, 6.011, 0.0], [-2.004, 6.011, 1.417], [-2.004, 10.018, 1.417], [-6.011, 6.011, 1.417], [2.004, 6.011, 1.417], [-2.004, 2.004, 1.417], [-2.004, 8.014, 2.834], [-6.011, 4.007, 2.834], [-6.011, 8.014, 2.834], [2.004, 8.014, 2.834], [-2.004, 4.007, 2.834], [0.0, 4.007, 4.25], [0.0, 8.014, 4.25], [-4.007, 4.007, 4.25], [-4.007, 8.014, 4.25], [0.0, 0.0, 4.25], [-0.046, 6.008, 5.718], [-0.006, 10.017, 5.675], [-3.998, 6.001, 5.658], [-4.004, 10.03, 5.675], [0.025, 2.005, 5.677], [-5.977, 5.918, 7.048], [-2.004, 10.03, 7.098], [-1.983, 2.042, 7.045], [-2.068, 6.026, 7.137], [1.997, 6.045, 7.062], [-5.893, 4.0, 8.602], [1.993, 8.083, 8.493], [-2.11, 8.054, 8.573], [-2.146, 3.977, 8.558], [2.111, 3.937, 8.452], [-3.944, 11.368, 9.645], [-4.095, 8.964, 9.814], [-4.013, 2.865, 10.034], [-0.104, 8.44, 9.981], [0.01, 4.442, 9.334], [0.094, 6.112, 10.975], [2.471, 7.186, 12.197], [-0.936, 2.282, 13.064], [-6.532, 3.073, 13.134], [-3.372, 5.533, 13.18], [-5.708, 8.535, 13.224], [-0.192, 7.992, 13.426], [-0.558, 5.098, 13.644], [-3.752, 2.717, 13.685], [-6.171, 5.844, 13.812], [-2.924, 8.317, 13.842], [2.694, 7.49, 15.101], [-6.624, 3.113, 16.146], [2.291, 4.774, 16.156], [-3.341, 5.49, 16.113], [-0.948, 2.182, 16.109], [-0.032, 7.87, 16.222], [-6.137, 5.918, 16.732], [-0.549, 5.046, 16.718], [-3.745, 2.683, 16.728], [-2.918, 8.316, 16.762], [2.682, 7.487, 17.479], [-4.554, 7.084, 18.381], [1.021, 6.246, 18.545], [-1.326, 9.508, 18.384], [0.351, 0.727, 18.508], [-2.105, 3.895, 18.342], [-4.078, 9.821, 19.255], [-2.57, 1.165, 19.249], [-4.893, 4.29, 19.154], [0.675, 3.483, 19.169], [-1.762, 6.69, 19.157], [-4.542, 7.08, 21.472], [1.08, 6.298, 21.495], [-1.314, 9.504, 21.484], [0.286, 0.682, 21.484], [-2.122, 3.898, 21.468], [-4.129, 9.903, 22.242], [-2.517, 1.097, 22.253], [-4.922, 4.29, 22.238], [0.677, 3.486, 22.232], [-1.729, 6.692, 22.204]]}, "structure_relaxed_in_r2scan": {"lattice_angstrom": [[4.007, 8.015, 0.0], [-8.015, 4.007, 0.0], [-2.929, -3.718, 39.551]], "species": ["Si", "Si", "Si", "Si", "Si", "Y", "Y", "Y", "Y", "Y", "Y", "Y", "Y", "Y", "Y", "Se", "Se", "Se", "Se", "Se", "Zn", "Zn", "Zn", "Zn", "Zn", "Se", "Se", "Se", "Se", "Se", "Zn", "Zn", "Zn", "Zn", "Zn", "Se", "Se", "Se", "Se", "Se", "Zn", "Zn", "Zn", "Zn", "Zn", "Se", "Se", "Se", "Se", "Se", "Zn", "Zn", "Zn", "Zn", "Zn", "Se", "Se", "Se", "Se", "Se", "Zn", "Zn", "Zn", "Zn", "Zn", "Se", "Se", "Se", "Se", "Se", "Zn", "Zn", "Zn", "Zn", "Zn", "Se", "Se", "Se", "Se", "Se", "Zn", "Zn", "Zn", "Zn", "Zn", "Se", "Se", "Se", "Se", "Se", "Zn", "Zn", "Zn", "Zn", "Zn", "Se", "Y", "Se", "Se", "Se", "Se", "Se", "Y", "Y", "Y", "Y", "Se", "Y", "Y", "Y", "Y", "Y", "Si", "Si", "Si", "Si", "Si", "Si", "Si", "Si", "Si", "Si", "Y", "Y", "Y", "Y", "Y", "Y", "Y", "Y", "Y", "Y", "Si", "Si", "Si", "Si", "Si"], "cartesian_positions_angstrom": [[2.006, 6.014, -15.691], [-6.812, 4.406, -15.688], [-3.599, 6.82, -15.671], [-1.192, 3.612, -15.677], [-0.402, 9.207, -15.697], [-4.008, 4.0, -15.129], [2.398, 8.82, -15.076], [1.609, 3.202, -15.064], [-3.194, 9.622, -15.057], [-0.796, 6.417, -15.052], [-6.801, 4.385, -12.726], [-1.204, 3.626, -12.727], [2.009, 6.011, -12.702], [-3.631, 6.799, -12.663], [-0.369, 9.231, -12.67], [-4.0, 4.007, -12.314], [-1.568, 0.834, -12.15], [1.575, 3.172, -12.141], [-3.174, 9.623, -12.098], [-0.829, 6.405, -12.098], [2.0, 6.018, -9.859], [-5.1, 6.28, -9.832], [-2.913, 1.739, -9.834], [-2.672, 6.105, -9.761], [-1.334, 9.926, -9.765], [-1.992, 3.924, -8.748], [-6.021, 4.093, -8.75], [-2.003, 8.016, -8.362], [2.014, 4.019, -8.378], [1.995, 8.01, -8.375], [-4.007, 4.008, -7.229], [-0.082, 3.956, -7.141], [-7.93, 4.06, -7.141], [0.01, 7.977, -6.967], [-4.017, 8.055, -6.968], [-0.003, 10.071, -5.681], [-4.004, 5.961, -5.682], [-3.992, 10.091, -5.648], [0.0, 2.005, -5.663], [-0.015, 5.939, -5.648], [2.004, 6.011, -4.25], [-2.004, 2.004, -4.25], [-2.004, 6.011, -4.25], [-2.004, 10.018, -4.25], [-6.011, 6.011, -4.25], [2.004, 8.014, -2.834], [-2.004, 4.007, -2.834], [-2.004, 8.014, -2.834], [-6.011, 4.007, -2.834], [-6.011, 8.014, -2.834], [-4.007, 8.014, -1.417], [0.0, 0.0, -1.417], [0.0, 4.007, -1.417], [0.0, 8.014, -1.417], [-4.007, 4.007, -1.417], [-4.007, 10.018, 0.0], [0.0, 2.004, 0.0], [0.0, 6.011, 0.0], [0.0, 10.018, 0.0], [-4.007, 6.011, 0.0], [-2.004, 6.011, 1.417], [-2.004, 10.018, 1.417], [-6.011, 6.011, 1.417], [2.004, 6.011, 1.417], [-2.004, 2.004, 1.417], [-2.004, 8.014, 2.834], [-6.011, 4.007, 2.834], [-6.011, 8.014, 2.834], [2.004, 8.014, 2.834], [-2.004, 4.007, 2.834], [0.0, 4.007, 4.25], [0.0, 8.014, 4.25], [-4.007, 4.007, 4.25], [-4.007, 8.014, 4.25], [0.0, 0.0, 4.25], [-0.049, 6.012, 5.714], [-0.013, 10.017, 5.668], [-3.997, 6.004, 5.644], [-4.004, 10.028, 5.662], [0.034, 2.004, 5.666], [-5.97, 5.917, 7.059], [-2.01, 10.022, 7.103], [-1.976, 2.042, 7.032], [-2.085, 6.047, 7.154], [1.999, 6.024, 7.057], [-5.882, 3.996, 8.6], [2.008, 8.07, 8.454], [-2.166, 8.063, 8.586], [-2.146, 3.977, 8.536], [2.144, 3.936, 8.452], [-3.934, 11.466, 9.71], [-4.135, 9.023, 9.941], [-4.011, 2.788, 9.941], [-0.085, 8.363, 9.883], [0.024, 4.44, 9.29], [0.113, 6.109, 10.934], [2.478, 7.155, 12.206], [-0.937, 2.295, 13.065], [-6.503, 3.064, 13.14], [-3.361, 5.514, 13.202], [-5.732, 8.516, 13.241], [-0.218, 7.98, 13.421], [-0.544, 5.103, 13.627], [-3.739, 2.696, 13.739], [-6.166, 5.834, 13.816], [-2.955, 8.315, 13.838], [2.678, 7.474, 15.078], [-6.636, 3.104, 16.157], [2.264, 4.76, 16.185], [-3.354, 5.486, 16.153], [-0.949, 2.185, 16.129], [-0.038, 7.873, 16.23], [-6.154, 5.898, 16.735], [-0.558, 5.051, 16.706], [-3.748, 2.677, 16.75], [-2.937, 8.31, 16.768], [2.685, 7.493, 17.452], [-4.548, 7.088, 18.454], [1.051, 6.272, 18.605], [-1.332, 9.512, 18.441], [0.325, 0.723, 18.56], [-2.115, 3.9, 18.426], [-4.08, 9.826, 19.254], [-2.572, 1.168, 19.253], [-4.907, 4.288, 19.16], [0.672, 3.494, 19.154], [-1.754, 6.701, 19.153], [-4.543, 7.088, 21.481], [1.064, 6.294, 21.528], [-1.319, 9.508, 21.493], [0.296, 0.7, 21.516], [-2.119, 3.904, 21.476], [-4.132, 9.917, 22.216], [-2.524, 1.091, 22.231], [-4.925, 4.291, 22.211], [0.678, 3.496, 22.198], [-1.73, 6.696, 22.177]]}}], "notes_on_the_results": {"notes": ["in cells 1, 2 and 3 the two interfaces together are rich in the semiconductor's anions, as the search could choose among a face's endings and add atoms; a real contact with fewer to draw on could have another barrier", "the chemical potentials given are in the middle of the range that the two crystals allow; the search could add or remove atoms at those, as if from a reservoir, and the interface energy includes what that gained; had the two crystals been their only source, with pure elements left over, the same cells would give about 0.4 J/m², or less if those elements reacted in turn", "in 2 of its 3 cells the two crystals have mixed, so the interface isn't abrupt: the barrier there is that of the mixed layer found, and not of the contact's own crystal and face, and the interface energy includes the heat of that reaction, as far as this thin cell and short search let it go", "the calculated gap is 0.2 to 0.4 eV narrower than the measured one"]}, "run_times": ["structure search with the learned potential PET-MAD, 6 runs (106 to 141 atoms): 329 to 751 s each on 16 vCPUs (AMD EPYC, Intel Xeon).", "r²SCAN relaxation in our DFT code, 3 runs (110 to 137 atoms): 152 to 277 s each on 16 vCPUs (AMD EPYC, Intel Xeon).", "r²SCAN single point in our DFT code (110 atoms): 448 s on 16 vCPUs (AMD EPYC).", "r²SCAN single point in our DFT code (113 atoms): 126 s on 16 vCPUs (AMD EPYC).", "r²SCAN single point in our DFT code (137 atoms): 171 s on 60 vCPUs (AMD EPYC)."]}